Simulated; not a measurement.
{"formula": "Pd5ZnSb", "space_group": "P4/mmm", "property": "relaxed structure and formation energy", "method": {"name": "r²SCAN", "program": "dft", "known_error": "On alloys and other crystals with few anions or none in our tests, it missed measured formation enthalpies by 0.05 eV per atom and volumes by 1.5% on average. Its competing phases and elements may have used any of our builds. Put on one zero, their energies agreed within 0.13 meV per atom in nine of ten, but about one magnetic run in fifty ended in another state."}, "notes": ["A learned potential took the relaxation's first steps, and DFT finished it. No distortion of lower symmetry was looked for, except any that an order of spins or orbitals brings, so the crystal may be unstable against one.", "The values with spin–orbit coupling rest on a further run, with no atom moved. All the others leave it out.", "The hull is built from a list of measured and predicted phases of these elements, in the same method. Most of those were relaxed by a learned potential and then loosely by DFT, which in a few left the potential's cell as it was.", "In our tests the cohesive energies of 22 transition metals missed by 0.4 eV per atom on average, and a compound carries its elements' errors in proportion.", "The states at the Fermi level are averaged over about 0.1 eV.", "A label such as Pd1 counts that element's sites, in the structure's order.", "The formation energy is relative to fcc Pd (ferromagnetic in r²SCAN, unlike the real metal; the moments lower that metal by about 10 meV per Pd atom), hcp Zn and rhombohedral Sb.", "Our list of phases has no other structure of this formula, so none was compared."], "values": {"formation_energy_eV_per_atom": -0.414, "energy_above_hull_meV_per_atom": 35, "cohesive_energy_eV_per_atom": 3.92, "band_gap_eV": 0.0, "states_at_fermi_level_per_eV_per_atom": 0.31, "unenhanced_sommerfeld_coefficient_mJ_per_K2_per_mol_of_atoms": 0.73, "density_g_per_cm3": 10.36, "volume_Å3_per_atom": 16.47, "magnetic_order": "none", "formation_energy_with_spin_orbit_eV_per_atom": -0.409, "band_gap_with_spin_orbit_eV": 0.0, "states_at_fermi_level_with_spin_orbit_per_eV_per_atom": 0.31, "dimensions_of_bonding": 3, "is_polar": false, "nearest_neighbours_Å": {"Pd–Sb": 2.64, "Pd–Pd": 2.74, "Pd–Zn": 2.74}, "neighbours": {"Pd1": "8 Pd at 2.74 Å and 4 Zn at 2.83 Å [cuboctahedron]", "Pd2": "2 Sb at 2.64 Å, 6 Pd (2 at 2.74 and 4 at 2.83 Å) and 2 Zn at 2.74 Å", "Zn": "12 Pd (8 at 2.74 and 4 at 2.83 Å) [cuboctahedron]", "Sb": "8 Pd at 2.64 Å [cube]"}, "lowest_mixture_of_other_formulas": [{"formula": "Pd20Sb7", "space_group": "R-3", "share_of_atoms": 0.514, "formation_energy_eV_per_atom": -0.439, "structure_is_from": "the Materials Project"}, {"formula": "Pd2Zn", "space_group": "Pnma", "share_of_atoms": 0.429, "formation_energy_eV_per_atom": -0.48, "structure_is_from": "the Materials Project"}, {"formula": "Pd5Sb", "space_group": "C2/m", "share_of_atoms": 0.057, "formation_energy_eV_per_atom": -0.315, "structure_is_by_analogy": true}], "energy_above_that_mixture_meV_per_atom": 35}, "structure": {"cell": {"a": 4.008, "c": 7.177}, "sites": [["Pd", "1a", 0, 0, 0], ["Pd", "4i", 0, 0.5, 0.2596], ["Zn", "1c", 0.5, 0.5, 0], ["Sb", "1b", 0, 0, 0.5]], "relaxed_in": "r²SCAN", "before_relaxation": {"source": "a calculated one from the Open Quantum Materials Database", "space_group": "P4/mmm", "cell": {"a": 4.051, "c": 7.26}, "sites": [["Pd", "1a", 0, 0, 0], ["Pd", "4i", 0, 0.5, 0.2612], ["Zn", "1c", 0.5, 0.5, 0], ["Sb", "1b", 0, 0, 0.5]]}}, "notes_on_the_results": {"notes": ["The relaxed crystal is itself among the listed phases, one built by analogy with a form of Pd₅ZnP.", "No lower state came from starting with parallel spins."]}, "run_times": {"relaxation_and_ground_state": ["The learned potential PET-MAD, first guess at the structure, which DFT may not use (7 atoms): 11 s on 4 vCPUs (AMD EPYC).", "r²SCAN single point, 5 runs (7 atoms): from 7 s (294 k-points, light settings) to 13 s (720 k-points) on 4 vCPUs (AMD EPYC), summing to 53 s.", "r²SCAN relaxation (7 atoms, 384 k-points, 6 steps): 18 s on 4 vCPUs (AMD EPYC).", "r²SCAN single point with band energies (7 atoms, 384 k-points, bands at 175 k-points): 16 s on 4 vCPUs (AMD EPYC).", "r²SCAN single point with density of states (7 atoms, 144 k-points, 1,152-point k-mesh for the density of states): 15 s on 4 vCPUs (AMD EPYC).", "r²SCAN+SOC single point with density of states (7 atoms, 144 k-points, 1,152-point k-mesh for the density of states): 17 s on 16 vCPUs (AMD EPYC).", "Together these used 12 vCPU-minutes."]}}